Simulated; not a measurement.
{"formula": "C12H10Cl2N2O4Pd", "space_group": "P-1", "property": "electric field gradients and quadrupole couplings", "method": {"name": "r²SCAN+rVV10", "program": "dft", "known_error": "In our tests on 74 crystals, 83 quadrupole couplings of various elements lay typically 10% from the measured ones, and within 25% four times in five, though small ones can be far off."}, "notes": ["The gradients are for atoms at rest. Vzz is the tensor's principal value of largest size. A coupling is the size of eQVzz/h, for the isotope's tabulated quadrupole moment Q (Stone, IAEA, INDC(NDS)-0833, 2021). A site's number counts its element's sites in the structure's order.", "Our tests had no ²H, and no ¹⁴N in a molecule. Where water or a CH₃, NH₃ or NH₄ group turns, a measured coupling is an average, and can be far smaller."], "caution": "Some of these results are doubtful; see the notes after them.", "values": {"sites": {"N": {"Vzz_1e21_V_per_m2": -4.76, "asymmetry": 0.28, "isotope": "14N", "quadrupole_coupling_size_MHz": 2.35, "highest_NQR_line_MHz": 1.93}, "H1": {"Vzz_1e21_V_per_m2": 2.73, "asymmetry": 0.04, "isotope": "2H", "quadrupole_coupling_size_MHz": 0.189, "highest_NQR_line_MHz": 0.144}, "H2": {"Vzz_1e21_V_per_m2": 2.74, "asymmetry": 0.07, "isotope": "2H", "quadrupole_coupling_size_MHz": 0.189, "highest_NQR_line_MHz": 0.145}, "H3": {"Vzz_1e21_V_per_m2": 2.74, "asymmetry": 0.09, "isotope": "2H", "quadrupole_coupling_size_MHz": 0.189, "highest_NQR_line_MHz": 0.146}, "H4": {"Vzz_1e21_V_per_m2": 2.8, "asymmetry": 0.05, "isotope": "2H", "quadrupole_coupling_size_MHz": 0.194, "highest_NQR_line_MHz": 0.147}, "H5": {"Vzz_1e21_V_per_m2": 2.23, "asymmetry": 0.17, "isotope": "2H", "quadrupole_coupling_size_MHz": 0.154, "highest_NQR_line_MHz": 0.122}, "Pd": {"Vzz_1e21_V_per_m2": null}, "C1": {"Vzz_1e21_V_per_m2": -3.17, "asymmetry": 0.95}, "C2": {"Vzz_1e21_V_per_m2": 3.71, "asymmetry": 0.25}, "C3": {"Vzz_1e21_V_per_m2": -3.13, "asymmetry": 0.9}, "C4": {"Vzz_1e21_V_per_m2": 2.71, "asymmetry": 0.65}, "C5": {"Vzz_1e21_V_per_m2": 3.25, "asymmetry": 0.11}, "C6": {"Vzz_1e21_V_per_m2": 3.74, "asymmetry": 0.77}, "O1": {"Vzz_1e21_V_per_m2": 12.5, "asymmetry": 0.22, "isotope": "17O", "quadrupole_coupling_size_MHz": 7.75, "highest_NQR_line_MHz": 2.3}, "O2": {"Vzz_1e21_V_per_m2": -13.0, "asymmetry": 0.37, "isotope": "17O", "quadrupole_coupling_size_MHz": 8.02, "highest_NQR_line_MHz": 2.35}, "Cl": {"Vzz_1e21_V_per_m2": 18.2, "asymmetry": 0.06, "Vzz_axis": "towards a neighbouring Pd", "isotope": "35Cl", "quadrupole_coupling_size_MHz": 36.0, "highest_NQR_line_MHz": 18.0}}}, "structure": {"cell": {"a": 3.773, "b": 7.52, "c": 12.157, "alpha": 75.25, "beta": 91.82, "gamma": 80.61}, "sites": [["N", "2i", 0.0292, 0.9025, 0.8602], ["H", "2i", -0.0193, 0.5035, 0.7919], ["H", "2i", 0.1405, 0.339, 0.0535], ["H", "2i", 0.185, 0.1402, 0.7622], ["H", "2i", 0.3208, 1.0033, 0.5974], ["H", "2i", 0.3495, 0.4056, 0.5602], ["Pd", "1a", 0, 0, 0], ["C", "2i", 0.0368, 0.27, 0.1321], ["C", "2i", 0.0292, 0.6446, 0.7807], ["C", "2i", 0.1426, 1.0008, 0.7632], ["C", "2i", 0.1687, 0.7404, 0.6831], ["C", "2i", 0.2162, 0.9237, 0.6727], ["C", "2i", 0.2925, 0.6431, 0.5958], ["O", "2i", 0.2237, 0.4733, 0.6144], ["O", "2i", 0.4579, 0.7163, 0.5154], ["Cl", "2i", 0.3806, 0.7313, 0.1023]], "relaxed_in": "r²SCAN+rVV10", "starting_structure": "a measured one from the Crystallography Open Database"}, "ground_state": {"method": "r²SCAN+rVV10", "program": "dft", "energy_above_hull_meV_per_atom": 204, "magnetic_order": "none"}, "notes_on_the_results": {"notes": ["In 10²¹ V/m², Vzz comes out as −15.4 (asymmetry 0.14) at Pd. That isn't given as a value, since it's what is left of large parts that cancel, on which our codes have disagreed.", "By Löwdin's projections, Cl's p orbital along the axis of Vzz holds 1.64 electrons, and the two across it 1.95 each on average. These counts move charge from anions to cations, so they compare only between sites with like neighbours, and to about 0.03 electron. In our tests such counts followed large changes of a gradient, but not always those of about 10%.", "Where the asymmetry is near 1, Vzz's sign and axis say little.", "The remaining notes are on the crystal's structure and ground state.", "Its volume ends 7% smaller than in the measured structure from which it began. The calculation leaves out thermal and zero-point expansion.", "In our tests on crystals of molecules, so narrow a gap in r²SCAN+rVV10 was typically 25 to 40% narrower than HSE06's."]}, "run_times": {"this_property": ["r²SCAN+rVV10 single point with electric field gradients (31 atoms, 150 k-points): 16 s on 16 vCPUs (AMD EPYC).", "r²SCAN+rVV10 single point (31 atoms, 150 k-points): 22 s on 16 vCPUs (AMD EPYC).", "Together these used 10 vCPU-minutes."]}}